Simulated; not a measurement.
{"formula": "Ba4CaF10", "space_group": "I4/m", "property": "Seebeck coefficient against doping and temperature", "of": {"carriers": "holes"}, "method": {"name": "Boltzmann equation at a constant relaxation time, on HSE06's bands with spin–orbit coupling, as our own script fitted them to its levels and r²SCAN's", "program": "The DFT code and BoltzTraP2 26.3.1", "known_error": "In our only tests with gaps over 1 eV in r²SCAN, on three oxides and TiCoSb, whose gaps reach 2.2 eV, it fell short of all 14 measured coefficients, typically by a third."}, "notes": ["BoltzTraP2 interpolated the bands from 67 k-points that symmetry leaves distinct, and misses further points near the edges by about 3 meV.", "Each mass is that of one parabolic band with as many holes and the same conductivity or Seebeck coefficient.", "The values without an axis are for grains of all orientations side by side.", "While one sign of carrier conducts, the coefficient depends on how the relaxation time changes with energy, and not on its length. The second set of values has scattering in proportion to the density of states, which in doped crystals missed measurements by more, nearly always falling short, and sometimes had the wrong sign.", "Doping only moves the Fermi level in the static crystal's bands, which is crude at 10²¹ per cm³. Phonon drag and polarons are left out, and whether the crystal can be so doped or so heated isn't calculated.", "The remaining notes are on the crystal's structure and ground state.", "The gap of a halide in r²SCAN is typically 25 to 35% too narrow, by our tests."], "caution": "Some of these results are doubtful; see the notes after them.", "values": {"net_doping_per_cm3": [1e+18, 1e+19, 1e+20, 1e+21], "seebeck_coefficient_microvolt_per_K": {"300 K": [816, 618, 419, 220], "600 K": [873, 675, 476, 278], "900 K": [912, 715, 516, 318]}, "seebeck_coefficient_with_scattering_by_density_of_states_microvolt_per_K": {"300 K": [786, 588, 390, 194], "600 K": [858, 660, 462, 264], "900 K": [905, 708, 509, 312]}, "seebeck_coefficient_by_axis_microvolt_per_K": {"a": {"300 K": [824, 625, 427, 231], "600 K": [890, 692, 494, 296], "900 K": [932, 734, 536, 338]}, "c": {"300 K": [812, 613, 414, 213], "600 K": [860, 661, 463, 264], "900 K": [895, 697, 498, 300]}}, "conductivity_over_relaxation_time_1e18_per_ohm_m_s": {"300 K": [0.0017, 0.017, 0.17, 1.6], "600 K": [0.0009, 0.009, 0.09, 0.86], "900 K": [0.00062, 0.0062, 0.061, 0.6]}, "conductivity_over_relaxation_time_by_axis_1e18_per_ohm_m_s": {"a": {"300 K": [0.001, 0.01, 0.1, 0.92], "600 K": [0.00059, 0.0059, 0.059, 0.57], "900 K": [0.00044, 0.0044, 0.044, 0.43]}, "c": {"300 K": [0.0032, 0.032, 0.31, 2.9], "600 K": [0.0015, 0.015, 0.15, 1.4], "900 K": [0.00097, 0.0097, 0.097, 0.93]}}, "fermi_level_below_the_valence_band_top_eV": {"300 K": [-0.2, -0.14, -0.08, -0.02], "600 K": [-0.46, -0.34, -0.22, -0.1], "900 K": [-0.72, -0.54, -0.37, -0.18]}, "conductivity_mass_in_electron_masses": {"300 K": [16, 16, 17, 18], "600 K": [31, 31, 31, 33], "900 K": [46, 46, 46, 47]}, "seebeck_mass_in_electron_masses": {"300 K": [12, 12, 12, 11], "600 K": [9.4, 9.4, 9.4, 9.2], "900 K": [8.5, 8.6, 8.6, 8.5]}, "highest_power_factor_over_relaxation_time_1e10_W_per_m_K2_s": {"300 K": 7.6, "600 K": 6.6, "900 K": 6.0}, "doping_at_that_power_factor_per_cm3": {"300 K": 1e+21, "600 K": 1e+21, "900 K": 1e+21}, "seebeck_coefficient_at_that_power_factor_microvolt_per_K": {"300 K": 220, "600 K": 278, "900 K": 318}, "gap_of_these_bands_eV": 8.69}, "structure": {"cell": {"a": 9.548, "c": 6.061}, "sites": [["Ba", "8h", 0.2044, 0.3981, 0], ["Ca", "2a", 0, 0, 0], ["F", "4d", 0, 0.5, 0.25], ["F", "16i", 0.0938, 0.1874, 0.2326]], "relaxed_in": "r²SCAN", "starting_structure": "a calculated one from the Alexandria database"}, "ground_state": {"method": "r²SCAN", "program": "dft", "energy_above_hull_meV_per_atom": 31, "magnetic_order": "none"}, "notes_on_the_results": {"notes": ["The holes are so heavy that they may hop rather than move in bands, which the calculation assumes.", "The bands are r²SCAN's, corrected by a fit to HSE06's own levels at 36 k-points. Near the edges the fit misses a point that is left out of it by about 2 meV, on average.", "The bands have a gap of 8.69 eV, against a gap of 7.33 eV in r²SCAN with spin–orbit coupling.", "Within 0.3 eV of their top, the valence bands have maxima at a point near k = (0.04, 0.43, 0) (4 valleys), at the zone-boundary point k = (0.5, 0.5, 0.5) (one valley, 0.01 eV lower), at a point near k = (0.01, 0, 0.49) (2 valleys, 0.03 eV lower), at the zone-boundary point k = (1, 0, 0) (one valley, 0.05 eV lower) and further off at other points. Here k is in the reciprocal axes of the conventional cell. Valleys with a barrier of under 15 meV between them count as one.", "The highest power factor is sought among the dopings of 10¹⁷ to 10²¹ per cm³ that give the coefficient the carriers' own sign, and leave the Fermi level within 0.5 eV of the gap. At 300, 600 and 900 K it is still rising at one of those limits."]}, "run_times": {"this_property": ["r²SCAN+SOC single point with band energies, 5 runs (15 atoms, 32 k-points): from 7 s (bands at 14 k-points) to 64 s (bands at 61 k-points) on 16 vCPUs, summing to 2.0 min.", "Gaussian-process model of a hybrid's correction to the bands, 3 runs: 1 to 2 s each on 4 vCPUs (AMD EPYC), summing to 5 s.", "HSE06+SOC single point with band energies, 3 runs (15 atoms, 3×3×3 k-mesh, light settings): from 1.7 min (bands at 12 k-points) to 2.2 min (bands at 9 k-points) on 16 vCPUs (Intel Xeon), summing to 6.0 min.", "BoltzTraP2, band interpolation and Boltzmann transport (15 atoms, 29 bands, 67 irreducible k-points): 9 s on 4 vCPUs (AMD EPYC).", "BoltzTraP2, band interpolation and search for valleys (15 atoms, 29 bands, 67 irreducible k-points): 3 s on 4 vCPUs (AMD EPYC).", "Together these used 2.1 vCPU-hours."]}}